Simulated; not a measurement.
{"material": "amorphous Si₇₆K₂₄ oxide", "family": "silicate glasses and oxynitrides", "design": {"base": "Si", "second": "K", "second_percent": 24, "third": null, "third_percent": 0, "fourth": null, "fourth_percent": 0, "nitrogen": 0}, "nominal_atomic_percent": {"K": 9.09, "O": 62.12, "Si": 28.79}, "method": "One cell of this glass, which learned potentials quenched from the melt and DFT then relaxed. One cell's values scatter about the glass's. Springs kept the hot anions from pairing. So fast a quench leaves more disorder than a real glass has, and the composition may really crystallise or unmix. VASP then calculated the cells in r²SCAN+rVV10 at one k-point, without spin. A cell counts as relaxed if no force is over 0.15 eV/Å. A learned potential proposes how the ions follow a strain or a field, and directions in which it slides are pinned. That can leave one cell's modulus a fifth too high. The moduli are Voigt's averages, an upper bound. Neighbours are counted within 1.32 times the cation's usual distance to its three nearest anions, and their means are over the cations. The mean bond length averages each kind of bond's median. The formation energy is from the elements' crystals and molecules, whose runs had their own cutoff and k-meshes, with no correction. The electrons' responses are plain r²SCAN's. The spectrum is of independent electrons on a finer mesh, with the empty bands raised by HSE06's shift. Tauc's line is fitted where α is 30,000 to 200,000 per cm, and no gap is given where it ends well below the cells' lowest transitions. The index is at 633 nm, from ε∞ in a finite field, with that spectrum's dispersion.", "check_against_measurements": {"summary": "Against measurements on dense films and bulk glasses of oxides and oxynitrides, this method's mean error, and its root-mean-square error in a change, were: density 1% low and 5% (45 cases); Young's modulus 18% low and 21% (29 cases); index 1% high and 3% (34 cases); dielectric constant κ 3% low and 37% (76 cases); Tauc gap 13% low and 23% (31 cases, and 1 with no value). Over amorphous materials of all sorts, they were 1% high and 2% for 50 bond lengths, and 1% high and 13% for 53 coordination numbers. No formation energy or thermal conductivity was compared.", "properties": {"density": {"bar": "met", "least_change_taken_as_resolved": "12%"}, "Young's modulus": {"bar": "missed, with an error in a change of 21% (23% among films), against a bar of 11% and 64% for predicting no change", "least_change_taken_as_resolved": "26%"}, "refractive index": {"bar": "missed, with an error in a change of 4.1% among films, against a bar of 3.5% and 19% for predicting no change", "least_change_taken_as_resolved": "7%"}, "dielectric constant κ": {"bar": "missed, with an error in a change of 37% (45% among films), against a bar of 15% and 90% for predicting no change", "least_change_taken_as_resolved": "57%"}, "Tauc gap": {"bar": "missed, with an error in a change of 23%, against a bar of 9% and 39% for predicting no change", "least_change_taken_as_resolved": "26%"}, "mean bond length": {"bar": "missed, with an error in a change of 2.7% among films, against a bar of 2% and 22% for predicting no change", "least_change_taken_as_resolved": "4%"}, "mean coordination number": {"bar": "missed, with an error in a change of 13% (15% among films), against a bar of 10% and 69% for predicting no change", "least_change_taken_as_resolved": "17%"}}}, "atoms_in_the_cell": {"K": 8, "O": 62, "Si": 29}, "density_g_per_cm3": 2.226, "youngs_modulus_gpa": 39.383, "mean_coordination": 4.378, "mean_bond_length_angstrom": 1.969, "formation_energy_ev_per_atom": -2.873, "static_dielectric_constant": 5.604, "refractive_index": 1.467, "tauc_gap_ev": 6.391, "bulk_modulus_gpa": 24.912, "shear_modulus_gpa": 15.925, "electronic_dielectric_constant": 2.126, "hse06_gap_between_levels_at_gamma_ev": 4.646, "failures": [], "structure_from_the_learned_potential": {"cubic_cell_side_angstrom": 11.674, "positions_angstrom": {"K": [[1.615, 8.255, 3.05], [6.117, 4.197, 3.547], [1.726, 2.136, 10.251], [9.888, 8.041, 4.322], [6.069, 7.854, 2.444], [7.329, 5.956, 11.188], [9.608, 1.651, 4.581], [10.526, 4.67, 7.84]], "O": [[5.34, 5.161, 1.39], [3.52, 11.463, 11.371], [1.524, 4.182, 6.291], [3.846, 6.004, 7.368], [0.524, 2.594, 8.105], [4.009, 1.01, 2.776], [3.893, 4.497, 5.185], [4.915, 1.001, 8.279], [8.541, 0.973, 0.878], [6.921, 2.416, 9.093], [2.175, 0.019, 4.407], [0.514, 6.144, 11.668], [5.966, 0.481, 10.618], [4.817, 7.119, 11.53], [6.144, 5.384, 6.088], [10.349, 9.461, 10.33], [2.317, 6.55, 5.343], [1.095, 10.193, 11.303], [3.298, 8.384, 9.596], [2.841, 1.921, 6.877], [8.604, 4.446, 9.555], [9.755, 7.159, 11.329], [1.589, 1.904, 2.64], [1.292, 3.997, 1.195], [10.806, 0.127, 11.46], [8.584, 3.202, 2.252], [8.337, 9.59, 7.072], [11.165, 11.374, 4.326], [5.599, 11.127, 1.326], [10.529, 2.626, 0.559], [7.407, 11.576, 8.506], [11.109, 3.447, 2.957], [7.599, 6.434, 4.101], [2.806, 6.28, 1.539], [0.149, 11.253, 9.118], [10.986, 6.86, 6.273], [9.908, 11.619, 7.335], [4.871, 3.495, 7.382], [5.39, 10.437, 6.104], [2.108, 11.061, 1.88], [3.239, 9.033, 0.6], [10.008, 5.174, 1.197], [6.09, 8.562, 7.879], [6.175, 11.567, 3.826], [5.893, 7.955, 5.346], [0.867, 11.328, 6.647], [3.659, 8.523, 6.574], [5.249, 1.407, 5.753], [7.637, 0.21, 5.946], [3.095, 4.998, 11.252], [11.082, 7.49, 2.038], [1.495, 7.468, 7.672], [9.21, 1.828, 10.133], [6.349, 1.886, 2.092], [0.621, 1.899, 5.449], [11.177, 9.276, 7.446], [7.413, 3.138, 11.563], [8.381, 8.028, 9.255], [1.769, 4.444, 3.682], [7.954, 7.072, 6.766], [10.906, 7.217, 8.939], [5.38, 9.562, 10.936]], "Si": [[8.1, 3.062, 10.016], [4.103, 8.465, 10.897], [6.312, 0.938, 9.107], [4.699, 4.876, 6.57], [4.421, 1.966, 7.062], [4.163, 5.819, 0.611], [10.074, 3.68, 1.719], [2.455, 0.574, 2.932], [1.326, 2.606, 6.773], [2.457, 10.431, 0.426], [8.356, 11.185, 7.256], [1.05, 3.415, 2.686], [10.798, 6.584, 0.804], [6.971, 6.686, 5.508], [9.792, 1.342, 11.549], [5.122, 11.06, 11.432], [2.805, 7.166, 6.832], [5.516, 0.548, 2.503], [11.555, 7.674, 7.469], [6.082, 0.05, 5.441], [11.36, 10.856, 7.613], [1.818, 5.397, 0.547], [7.705, 8.286, 7.803], [0.701, 0.259, 5.139], [5.225, 8.874, 6.525], [2.311, 4.93, 5.113], [9.888, 7.957, 9.932], [11.428, 10.624, 10.541], [7.65, 2.293, 1.233]]}}, "structure_relaxed_by_dft": {"cubic_cell_side_angstrom": 11.649, "positions_angstrom": {"K": [[1.562, 8.323, 3.127], [6.098, 4.14, 3.577], [1.928, 2.259, 10.233], [9.827, 7.952, 4.404], [6.005, 7.935, 2.512], [7.321, 5.936, 11.287], [9.6, 1.639, 4.532], [10.556, 4.616, 7.94]], "O": [[5.298, 5.04, 1.406], [3.526, 11.429, 11.276], [1.52, 4.144, 6.336], [3.845, 5.983, 7.397], [0.545, 2.504, 8.132], [4.004, 1.032, 2.69], [3.867, 4.487, 5.201], [4.937, 0.965, 8.24], [8.571, 0.985, 0.817], [6.919, 2.426, 9.04], [2.209, 0.025, 4.348], [0.5, 6.217, 0.05], [5.995, 0.469, 10.58], [4.852, 7.103, 11.605], [6.13, 5.335, 6.1], [10.281, 9.499, 10.312], [2.295, 6.538, 5.405], [1.094, 10.153, 11.222], [3.382, 8.173, 9.528], [2.837, 1.868, 6.856], [8.547, 4.515, 9.539], [9.714, 7.199, 11.353], [1.581, 1.925, 2.612], [1.27, 4.048, 1.221], [10.867, 0.217, 11.351], [8.556, 3.2, 2.236], [8.304, 9.555, 7.039], [11.181, 11.368, 4.214], [5.579, 11.061, 1.287], [10.519, 2.689, 0.539], [7.444, 11.564, 8.468], [11.067, 3.447, 2.969], [7.557, 6.421, 4.107], [2.812, 6.29, 1.592], [0.167, 11.171, 9.016], [10.953, 6.729, 6.314], [9.909, 11.574, 7.228], [4.835, 3.464, 7.395], [5.361, 10.41, 6.081], [2.106, 11.059, 1.809], [3.235, 9.005, 0.533], [9.968, 5.21, 1.235], [6.054, 8.568, 7.89], [6.118, 11.497, 3.786], [5.83, 7.907, 5.376], [0.886, 11.224, 6.547], [3.613, 8.522, 6.603], [5.238, 1.409, 5.709], [7.613, 0.192, 5.889], [3.063, 5.039, 11.245], [11.015, 7.529, 2.1], [1.461, 7.44, 7.721], [9.223, 1.902, 10.065], [6.364, 1.841, 2.057], [0.629, 1.872, 5.441], [11.115, 9.206, 7.344], [7.388, 3.132, 11.515], [8.332, 8.044, 9.264], [1.728, 4.451, 3.723], [7.908, 7.05, 6.779], [10.85, 7.232, 8.961], [5.373, 9.52, 10.838]], "Si": [[8.075, 3.104, 9.97], [4.131, 8.386, 10.849], [6.335, 0.937, 9.069], [4.679, 4.851, 6.587], [4.415, 1.935, 7.038], [4.157, 5.794, 0.658], [10.045, 3.703, 1.725], [2.453, 0.592, 2.869], [1.324, 2.556, 6.783], [2.456, 10.405, 0.363], [8.351, 11.153, 7.194], [1.033, 3.432, 2.699], [10.748, 6.626, 0.857], [6.929, 6.653, 5.522], [9.818, 1.402, 11.474], [5.128, 11.012, 11.357], [2.789, 7.153, 6.905], [5.502, 0.523, 2.45], [11.501, 7.61, 7.475], [6.052, 0.037, 5.398], [11.346, 10.783, 7.518], [1.801, 5.448, 0.584], [7.662, 8.274, 7.807], [0.727, 0.247, 5.07], [5.18, 8.86, 6.541], [2.281, 4.923, 5.155], [9.83, 7.98, 9.946], [11.412, 10.628, 10.467], [7.654, 2.28, 1.2]]}}, "run_times": ["melt and quench on the learned potential PET-MAD-S 1.6 (with VASP's single points, to correct its pressure), 6 runs (96 to 102 atoms): 3,376 to 11,395 s each on 4 vCPUs (AMD EPYC, Intel Xeon).", "r²SCAN+rVV10 relaxation in VASP, 6 runs (96 to 102 atoms): 307 to 1,475 s each on 16 vCPUs (AMD EPYC, Intel Xeon).", "r²SCAN response to a field in VASP, 4 runs (99 to 102 atoms): 767 to 1,479 s each on 16 vCPUs (AMD EPYC, Intel Xeon).", "r²SCAN+rVV10 force constants in VASP, 4 runs (99 to 102 atoms): 575 to 967 s each on 16 vCPUs (AMD EPYC, Intel Xeon).", "r²SCAN+rVV10 elastic constants in VASP, 6 runs (96 to 102 atoms): 670 to 1,703 s each on 16 vCPUs (AMD EPYC, Intel Xeon).", "HSE06 levels in VASP, 4 runs (99 to 102 atoms): 154 to 232 s each on 16 vCPUs (AMD EPYC, Intel Xeon).", "r²SCAN optical spectrum in VASP, 4 runs (99 to 102 atoms): 575 to 959 s each on 16 vCPUs (AMD EPYC, Intel Xeon).", "r²SCAN response to a field in VASP (again, by damped steps, as the Born charges had missed their sum rule), 2 runs (99 to 102 atoms): 2,000 to 2,316 s each on 16 vCPUs (AMD EPYC, Intel Xeon)."]}